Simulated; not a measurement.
{"subject": "A step of wet etching: the Si–C bond of Si(OH)₃–CH₂NH₂, attacked in water by H₃O⁺ (hydrolysis), with 3 further water molecules", "context": "The cluster is a free molecule that stands for one site of a low-k film, as made or after a plasma, with no lattice to hold it. The etchant is met in acid baths. Clusters and etchants are crossed systematically, so this needn't be a workable etch, and one step's rate isn't a film's etch rate.", "cluster_smiles": "N[CH2:2][Si:1](O)(O)O", "etchant_smiles": "[OH3+:3]", "numbered_atoms": "1 is the centre, 2 leaves it, and 3 or an atom like it attacks. Protons on N, O, S and halogens are free to move, so the names are of the starting forms.", "total_charge": 1, "method": {"search": "A learned potential (OrbMol-v2), with a correction for the solvent that we fitted to DFT, searched at random for the complexes, intermediates and saddles, with protons passing directly or by way of the other molecules. It kept only paths on which the named etchant breaks the named bond, though a water may bind the centre too, and which leave the cluster's other bonds whole. So an attack by another of the molecules, on another bond or on a capping group may be faster. Most of that search ran on a quicker network that we taught to copy the potential, which then refined the lowest. All structures are closed shells, so no path by way of radicals, or of the solid's own electrons and holes, was searched.", "structures_and_vibrations": "B3LYP-D4 in PySCF, in a C-PCM continuum of water with SMD's radii (but at least 2 Å for metals), then converged the lowest candidates, followed each saddle downhill to both its ends by relaxations in short steps, and gave the vibrations, by differences of its forces. Its basis is def2-SVP on H to F, and def2-TZVP on heavier atoms without the main groups' f functions, with diffuse functions on N, chalcogens and halogens. Every structure, vibration and energy here is from DFT or beyond. ", "energies": "Final energies are single points by PySCF, in the def2-TZVPD basis with density fitting, in SMD's continuum of water at 25 °C, with SMD18's radii for Br and I and at least 2 Å for each metal. Elements past Kr have def2's scalar-relativistic core potentials, and there is no other relativity, no spin–orbit coupling and no counterpoise correction. The second continuum is C-PCM, with 1.2 times the van der Waals radii (1.32 Å for H, and at least 2.4 Å for metals) and no surface tensions. The values in a vacuum are on the same structures. There most ions with two or more negative charges don't bind their last electrons, which only the basis holds in. CCSD(T) is a composite estimate of its basis limit in a vacuum, with ωB97M-V's solvation energy added: Hartree–Fock in quadruple zeta, MP2's correlation extrapolated from triple and quadruple zeta (both by PySCF), and Psi4's DLPNO-CCSD(T) less its local MP2 in triple zeta, with its normal cut-offs, but for a tight one on pairs and looser ones on triples. The bases are jun-cc-pV(n+d)Z for H, B to F and Al to Cl, cc-pwCVnZ for the d block, and aug-cc-pwCVnZ less its highest diffuse shell for the heavier p block, with core potentials from Cu on. The d block's outer cores and the heavier p block's d shells are correlated, and other cores are frozen. On 14 small reactions of ours, the local approximation was 0.014 eV (0.6% of their mean size) from canonical CCSD(T) on average, and at most 0.04 eV (3%), and bound every complex a little too weakly.", "charges_and_bond_orders": "Charges, Wiberg's bond orders (both in intrinsic atomic orbitals) and frontier levels are ωB97M-V's in SMD. Atoms are numbered by their lines in that point's own structure, and angles are in degrees.", "free_energies": "A free energy adds to each method's energy the zero-point and thermal terms of a rigid rotor and harmonic oscillator, with Grimme's free-rotor entropy for soft modes, at 1 mol/L. Each state is the lowest arrangement that was found for it, with no symmetry number or entropy of conformers, so values are for one bond. Changes of conformer and of hydrogen bonds, the moves of protons away from an intermediate's centre or within the reactants' and products' complexes, and a metal's uptake of water are all taken to be fast.", "barriers_and_rates": "The barrier is the largest rise in free energy along the path, from the separate reactants, their complex, or any intermediate that is reached before that rise's top. B3LYP-D4, with estimated thermal terms, judges which minima off the path are so reached. But where such a minimum seemed deep enough to raise the barrier, and its way in lay within about 30 kJ/mol of that top, ωB97M-V at 25 °C settles it for all methods. Every method's barrier is along the path that is lowest by ωB97M-V, which needn't be its own lowest. Rates are Eyring's, with no tunnelling or recrossing. The continuum is that of pure water at 25 °C at every temperature, which is a rough stand-in for a hot or concentrated bath, and its own entropy is counted in the energy. Bringing molecules together costs a gas's entropy here, so a barrier from the separate reactants probably grows too fast with temperature, by roughly 15 kJ/mol in 100 K, and these rates give no reliable activation energy."}, "known_errors": "These calculations missed their check against measurements, in every method. On 31 measured rates of molecules in water, ωB97M-V's barriers are 13 kJ/mol (17%) off on average, which is over a hundredfold in rate. It orders 49 of 53 clearly different pairs of molecules' rates rightly, but its differences are about as far off as the measured ones are large. Against 19 etch rates of Si, Ge and their compounds, each taken as one site's barrier, it's 27 kJ/mol (30%) off, and orders only 16 of 21 clear pairs rightly, so it doesn't predict selectivities. Its 22 activation energies are 30 kJ/mol (51%) too low on average. No molecule tested an oxidation, fluoride's attack on Si, or any bond of Si or Ge but Si–O, and nothing tested HfO₂, ZrO₂, a low-k film or any III–V compound but AlN. Water's own path also runs in such a bath, so a barrier above water's doesn't mean that this etchant slows the step. In our own tests, three new searches in place of the one, with an earlier and less thorough way of following them up, moved 102 barriers by 4 kJ/mol (6%) on average, 13 of them by over 10, and by at most 26. Converging and vibrating the structures again in a triple-zeta basis on every atom moved 21 smaller cases' barriers by 1.2 kJ/mol (1.4%) on average, and by at most 4. The forces leave out the grid's response. Adding it, on a finer grid, moved 34 structures' free energies by 0.3 kJ/mol on average (0.4% of a typical barrier), and by at most 3.", "separate_reactants": {"about": "The zero of every level is the cluster alone at 1 mol/L, and the etchant together with its waters at 1 mol/L, each in the continuum.", "cluster": {"centre": "Si3", "centre's_charge": 1.86, "centre's_neighbours": [{"atoms": "Si3–C2", "group": "CH₂(N), which leaves", "length_ang": 1.859, "bond_order": 0.76, "charge": -0.59}, {"atoms": "Si3–O4", "group": "OH", "length_ang": 1.649, "bond_order": 0.75, "charge": -0.92, "hydrogen_bonds_accepted": 0, "angle_from_the_leaving_atom": 106}, {"atoms": "Si3–O5", "group": "OH", "length_ang": 1.647, "bond_order": 0.75, "charge": -0.92, "hydrogen_bonds_accepted": 0, "angle_from_the_leaving_atom": 113}, {"atoms": "Si3–O6", "group": "OH", "length_ang": 1.646, "bond_order": 0.75, "charge": -0.91, "hydrogen_bonds_accepted": 0, "angle_from_the_leaving_atom": 113}], "highest_filled_eV": -9.336, "lowest_empty_eV": 0.728}, "etchant_with_its_waters": {"molecules": "H₃O⁺ + 3 H₂O", "highest_filled_eV": -12.24, "imaginary_modes_counted_as_real_per_cm": ["30i"]}}, "mechanism": "associative: the centre takes a new group, and the bond breaks afterwards", "lowest_path_found": [{"point": "the reactants' complex", "molecules": "SiCH₈NO₃⁺ + 4 H₂O", "free_energy_at_25_C_kJ_per_mol": {"ωB97M-V": -41.7, "PBE0-D3(BJ)": -46.6, "r²SCAN-D4": -46.6, "LC-ωPBE-D3(BJ)": -39.8, "CCSD(T)": -43.4, "ωB97M-V in C-PCM": -51.3}, "energy_without_thermal_terms_by_ωB97M-V_kJ_per_mol": -122.1, "centre": "Si3", "centre's_charge": 1.85, "centre's_neighbours": [{"atoms": "Si3–C2", "group": "CH₂(N), which leaves", "length_ang": 1.882, "bond_order": 0.72, "charge": -0.6}, {"atoms": "Si3–O4", "group": "OH", "length_ang": 1.636, "bond_order": 0.78, "charge": -0.9, "hydrogen_bonds_accepted": 0, "angle_from_the_leaving_atom": 104}, {"atoms": "Si3–O5", "group": "OH", "length_ang": 1.635, "bond_order": 0.77, "charge": -0.93, "hydrogen_bonds_accepted": 0, "angle_from_the_leaving_atom": 112}, {"atoms": "Si3–O6", "group": "OH", "length_ang": 1.64, "bond_order": 0.75, "charge": -0.91, "hydrogen_bonds_accepted": 1, "angle_from_the_leaving_atom": 111}]}, {"point": "saddle 1", "what": "Between the two ends of its descents, Si3–O9 forms.", "unstable_mode_per_cm": "104i", "that_mode_mostly_changes": ["Si3–O9"], "free_energy_at_25_C_kJ_per_mol": {"ωB97M-V": -3.5, "PBE0-D3(BJ)": -0.5, "r²SCAN-D4": -3.8, "LC-ωPBE-D3(BJ)": 0.4, "CCSD(T)": -3.4, "ωB97M-V in C-PCM": -10.7}, "energy_without_thermal_terms_by_ωB97M-V_kJ_per_mol": -86.3, "centre": "Si3", "centre's_charge": 1.8, "centre's_neighbours": [{"atoms": "Si3–C2", "group": "CH₂(N), which leaves", "length_ang": 1.888, "bond_order": 0.74, "charge": -0.57}, {"atoms": "Si3–O4", "group": "OH", "length_ang": 1.657, "bond_order": 0.74, "charge": -0.91, "hydrogen_bonds_accepted": 0, "angle_from_the_leaving_atom": 119}, {"atoms": "Si3–O5", "group": "OH", "length_ang": 1.672, "bond_order": 0.7, "charge": -0.88, "hydrogen_bonds_accepted": 1, "angle_from_the_leaving_atom": 117}, {"atoms": "Si3–O6", "group": "OH", "length_ang": 1.687, "bond_order": 0.69, "charge": -0.93, "hydrogen_bonds_accepted": 0, "angle_from_the_leaving_atom": 97}, {"atoms": "Si3–O9", "group": "OH₂", "length_ang": 2.263, "bond_order": 0.21, "charge": -0.74, "hydrogen_bonds_accepted": 0, "angle_from_the_leaving_atom": 79}]}, {"point": "intermediate 1", "what": "an adduct", "molecules": "SiCH₁₀NO₄⁺ + 3 H₂O", "free_energy_at_25_C_kJ_per_mol": {"ωB97M-V": -3.6, "PBE0-D3(BJ)": -2.2, "r²SCAN-D4": -5.4, "LC-ωPBE-D3(BJ)": -1.4, "CCSD(T)": -3.4, "ωB97M-V in C-PCM": -10.5}, "energy_without_thermal_terms_by_ωB97M-V_kJ_per_mol": -89.1, "centre": "Si3", "centre's_charge": 1.79, "centre's_neighbours": [{"atoms": "Si3–C2", "group": "CH₂(N), which leaves", "length_ang": 1.896, "bond_order": 0.72, "charge": -0.57}, {"atoms": "Si3–O4", "group": "OH", "length_ang": 1.667, "bond_order": 0.73, "charge": -0.91, "hydrogen_bonds_accepted": 0, "angle_from_the_leaving_atom": 121}, {"atoms": "Si3–O5", "group": "OH", "length_ang": 1.681, "bond_order": 0.69, "charge": -0.88, "hydrogen_bonds_accepted": 1, "angle_from_the_leaving_atom": 118}, {"atoms": "Si3–O6", "group": "OH", "length_ang": 1.709, "bond_order": 0.66, "charge": -0.94, "hydrogen_bonds_accepted": 0, "angle_from_the_leaving_atom": 94}, {"atoms": "Si3–O9", "group": "OH₂", "length_ang": 2.067, "bond_order": 0.29, "charge": -0.71, "hydrogen_bonds_accepted": 0, "angle_from_the_leaving_atom": 82}]}, {"point": "saddle 2", "what": "Between the two ends of its descents, Si3–C2 breaks, H15 moves from O4 to C2 and H19 moves from O5 to O7.", "unstable_mode_per_cm": "369i", "that_mode_mostly_changes": ["C2–H15"], "free_energy_at_25_C_kJ_per_mol": {"ωB97M-V": 117.9, "PBE0-D3(BJ)": 113.6, "r²SCAN-D4": 105.1, "LC-ωPBE-D3(BJ)": 127.2, "CCSD(T)": 122.4, "ωB97M-V in C-PCM": 110.9}, "energy_without_thermal_terms_by_ωB97M-V_kJ_per_mol": 41.0, "centre": "Si3", "centre's_charge": 1.9, "centre's_neighbours": [{"atoms": "Si3–C2", "group": "CH₂(N), which leaves", "length_ang": 2.767, "bond_order": 0.17, "charge": -0.68}, {"atoms": "Si3–O4", "group": "OH", "length_ang": 1.649, "bond_order": 0.73, "charge": -0.92, "hydrogen_bonds_accepted": 1, "angle_from_the_leaving_atom": 72}, {"atoms": "Si3–O5", "group": "OH", "length_ang": 1.68, "bond_order": 0.67, "charge": -0.87, "hydrogen_bonds_accepted": 1, "angle_from_the_leaving_atom": 172}, {"atoms": "Si3–O6", "group": "OH", "length_ang": 1.656, "bond_order": 0.71, "charge": -0.88, "hydrogen_bonds_accepted": 1, "angle_from_the_leaving_atom": 84}, {"atoms": "Si3–O10", "group": "OH", "length_ang": 1.647, "bond_order": 0.74, "charge": -0.9, "hydrogen_bonds_accepted": 1, "angle_from_the_leaving_atom": 79}], "other_changing_bonds": [{"atoms": "C2–H15", "length_ang": 1.86, "bond_order": 0.15}, {"atoms": "O4–H15", "length_ang": 1.022, "bond_order": 0.66}]}, {"point": "the products' complex", "molecules": "SiH₄O₄ + CH₆N⁺ + 3 H₂O", "free_energy_at_25_C_kJ_per_mol": {"ωB97M-V": -151.2, "PBE0-D3(BJ)": -150.0, "r²SCAN-D4": -157.8, "LC-ωPBE-D3(BJ)": -146.1, "CCSD(T)": -155.6, "ωB97M-V in C-PCM": -161.4}, "energy_without_thermal_terms_by_ωB97M-V_kJ_per_mol": -228.6, "centre": "Si3", "centre's_charge": 1.95, "centre's_neighbours": [{"atoms": "Si3–C2", "group": "CH₃(N), which leaves", "length_ang": 5.71, "bond_order": 0, "charge": -0.32}, {"atoms": "Si3–O4", "group": "OH", "length_ang": 1.629, "bond_order": 0.77, "charge": -0.94, "hydrogen_bonds_accepted": 0}, {"atoms": "Si3–O5", "group": "OH", "length_ang": 1.634, "bond_order": 0.76, "charge": -0.91, "hydrogen_bonds_accepted": 0}, {"atoms": "Si3–O6", "group": "OH", "length_ang": 1.625, "bond_order": 0.77, "charge": -0.94, "hydrogen_bonds_accepted": 0}, {"atoms": "Si3–O9", "group": "OH", "length_ang": 1.657, "bond_order": 0.7, "charge": -0.9, "hydrogen_bonds_accepted": 1}]}], "barrier": {"at_25_C_kJ_per_mol": {"ωB97M-V": 159.7, "PBE0-D3(BJ)": 160.3, "r²SCAN-D4": 151.7, "LC-ωPBE-D3(BJ)": 167.0, "CCSD(T)": 165.8, "ωB97M-V in C-PCM": 162.2}, "range_over_the_methods_kJ_per_mol": 15.3, "that_range_as_percent_of_ωB97M-V's_barrier": 10, "by_ωB97M-V_it_runs": "from the reactants' complex to saddle 2", "its_parts_by_ωB97M-V_kJ_per_mol": {"energy_in_a_vacuum": 133.9, "the_continuum": 29.2, "zero_point_energy": -5.9, "thermal_enthalpy": -3.4, "minus_T_times_entropy": 5.9}, "the_same_rise_by_the_structures'_B3LYP-D4_kJ_per_mol": 176.6}, "rates": [{"celsius": 25, "barrier_by_ωB97M-V_kJ_per_mol": 159.7, "log10_of_the_rate_per_second_with_1_mol_per_L_of_etchant": {"ωB97M-V": -15.2, "PBE0-D3(BJ)": -15.3, "r²SCAN-D4": -13.8, "LC-ωPBE-D3(BJ)": -16.5, "CCSD(T)": -16.3, "ωB97M-V in C-PCM": -15.6}, "log10_of_the_dilute_rate_constant_from_the_separate_reactants_by_ωB97M-V_L_per_mol_s": -7.9}, {"celsius": 80, "barrier_by_ωB97M-V_kJ_per_mol": 160.9, "log10_of_the_rate_per_second_with_1_mol_per_L_of_etchant": {"ωB97M-V": -10.9, "PBE0-D3(BJ)": -11.0, "r²SCAN-D4": -9.8, "LC-ωPBE-D3(BJ)": -12.0, "CCSD(T)": -11.8, "ωB97M-V in C-PCM": -11.3}}, {"celsius": 160, "barrier_by_ωB97M-V_kJ_per_mol": 162.9, "log10_of_the_rate_per_second_with_1_mol_per_L_of_etchant": {"ωB97M-V": -6.7, "PBE0-D3(BJ)": -6.8, "r²SCAN-D4": -5.7, "LC-ωPBE-D3(BJ)": -7.6, "CCSD(T)": -7.4, "ωB97M-V in C-PCM": -7.0}}], "another_path": {"mechanism": "associative: the centre takes a new group, and the bond breaks afterwards", "points": ["the reactants' complex", {"point": "saddle 3", "what": "Between the two ends of its descents, Si3–O7 forms, H19 moves from O7 to O9 and H24 moves from O9 to O8.", "unstable_mode_per_cm": "616i", "that_mode_mostly_changes": ["O8–H24", "O9–H24"], "free_energy_at_25_C_kJ_per_mol": {"ωB97M-V": 29.9, "PBE0-D3(BJ)": 21.4, "r²SCAN-D4": 14.8, "LC-ωPBE-D3(BJ)": 26.0, "CCSD(T)": 33.6, "ωB97M-V in C-PCM": 28.0}, "energy_without_thermal_terms_by_ωB97M-V_kJ_per_mol": -48.6, "note": "By ωB97M-V, with the thermal terms, it lies under a neighbouring minimum, and so is no barrier from that side.", "centre": "Si3", "centre's_charge": 1.8, "centre's_neighbours": [{"atoms": "Si3–C2", "group": "CH₂(N), which leaves", "length_ang": 1.915, "bond_order": 0.68, "charge": -0.59}, {"atoms": "Si3–O4", "group": "OH", "length_ang": 1.709, "bond_order": 0.65, "charge": -0.87, "hydrogen_bonds_accepted": 1, "angle_from_the_leaving_atom": 116}, {"atoms": "Si3–O5", "group": "OH", "length_ang": 1.767, "bond_order": 0.58, "charge": -0.96, "hydrogen_bonds_accepted": 0, "angle_from_the_leaving_atom": 92}, {"atoms": "Si3–O6", "group": "OH", "length_ang": 1.691, "bond_order": 0.7, "charge": -0.92, "hydrogen_bonds_accepted": 0, "angle_from_the_leaving_atom": 121}, {"atoms": "Si3–O7", "group": "OH", "length_ang": 1.819, "bond_order": 0.49, "charge": -0.87, "hydrogen_bonds_accepted": 1, "angle_from_the_leaving_atom": 91}], "other_changing_bonds": [{"atoms": "O7–H19", "length_ang": 1.466, "bond_order": 0.22}, {"atoms": "O8–H24", "length_ang": 1.235, "bond_order": 0.4}, {"atoms": "O9–H19", "length_ang": 1.048, "bond_order": 0.62}, {"atoms": "O9–H24", "length_ang": 1.186, "bond_order": 0.44}]}, {"point": "intermediate 2", "what": "an adduct", "molecules": "SiCH₉NO₄ + H₃O⁺ + 2 H₂O", "free_energy_at_25_C_kJ_per_mol": {"ωB97M-V": 30.5, "PBE0-D3(BJ)": 26.5, "r²SCAN-D4": 17.3, "LC-ωPBE-D3(BJ)": 29.8, "CCSD(T)": 32.0, "ωB97M-V in C-PCM": 27.9}, "energy_without_thermal_terms_by_ωB97M-V_kJ_per_mol": -61.4, "centre": "Si3", "centre's_charge": 1.78, "centre's_neighbours": [{"atoms": "Si3–C2", "group": "CH₂(N), which leaves", "length_ang": 1.954, "bond_order": 0.64, "charge": -0.56}, {"atoms": "Si3–O4", "group": "OH", "length_ang": 1.732, "bond_order": 0.61, "charge": -0.86, "hydrogen_bonds_accepted": 1, "angle_from_the_leaving_atom": 92}, {"atoms": "Si3–O5", "group": "OH", "length_ang": 1.781, "bond_order": 0.56, "charge": -0.89, "hydrogen_bonds_accepted": 1, "angle_from_the_leaving_atom": 177}, {"atoms": "Si3–O6", "group": "OH", "length_ang": 1.712, "bond_order": 0.64, "charge": -0.89, "hydrogen_bonds_accepted": 1, "angle_from_the_leaving_atom": 89}, {"atoms": "Si3–O10", "group": "OH", "length_ang": 1.695, "bond_order": 0.69, "charge": -0.92, "hydrogen_bonds_accepted": 0, "angle_from_the_leaving_atom": 89}]}, {"point": "saddle 4", "what": "Between the two ends of its descents, Si3–C2 breaks, H15 moves from O4 to C2 and H18 moves from O9 to O4.", "unstable_mode_per_cm": "381i", "that_mode_mostly_changes": ["C2–H15"], "free_energy_at_25_C_kJ_per_mol": {"ωB97M-V": 120.4, "PBE0-D3(BJ)": 116.2, "r²SCAN-D4": 108.2, "LC-ωPBE-D3(BJ)": 129.1, "CCSD(T)": 125.8, "ωB97M-V in C-PCM": 116.1}, "energy_without_thermal_terms_by_ωB97M-V_kJ_per_mol": 40.8, "centre": "Si3", "centre's_charge": 1.9, "centre's_neighbours": [{"atoms": "Si3–C2", "group": "CH₂(N), which leaves", "length_ang": 2.729, "bond_order": 0.19, "charge": -0.68}, {"atoms": "Si3–O4", "group": "OH", "length_ang": 1.662, "bond_order": 0.7, "charge": -0.9, "hydrogen_bonds_accepted": 1, "angle_from_the_leaving_atom": 73}, {"atoms": "Si3–O5", "group": "OH", "length_ang": 1.674, "bond_order": 0.68, "charge": -0.89, "hydrogen_bonds_accepted": 1, "angle_from_the_leaving_atom": 171}, {"atoms": "Si3–O6", "group": "OH", "length_ang": 1.642, "bond_order": 0.77, "charge": -0.9, "hydrogen_bonds_accepted": 0, "angle_from_the_leaving_atom": 84}, {"atoms": "Si3–O10", "group": "OH", "length_ang": 1.666, "bond_order": 0.69, "charge": -0.88, "hydrogen_bonds_accepted": 1, "angle_from_the_leaving_atom": 79}], "other_changing_bonds": [{"atoms": "C2–H15", "length_ang": 1.865, "bond_order": 0.14}]}, "the products' complex"], "barrier_at_25_C_kJ_per_mol": {"ωB97M-V": 162.1, "PBE0-D3(BJ)": 162.8, "r²SCAN-D4": 154.9, "LC-ωPBE-D3(BJ)": 168.9, "CCSD(T)": 169.2, "ωB97M-V in C-PCM": 167.4}}, "net_reaction": {"about": "That bond's reaction with the neutral reagent, between separate molecules in the continuum with no explicit water, each at 1 mol/L but for water, which is pure. Against eight measured equilibria, ωB97M-V's net reactions are 28 kJ/mol (109%) too favourable for the four in which HF replaces a borate's OH, and 6 (47%) off on average for the rest.", "smiles": "NC[Si](O)(O)O + O >> CN + O[Si](O)(O)O", "free_energy_at_25_C_kJ_per_mol": {"ωB97M-V": -118.0, "PBE0-D3(BJ)": -113.3, "r²SCAN-D4": -122.7, "LC-ωPBE-D3(BJ)": -113.5, "CCSD(T)": -119.5, "ωB97M-V in C-PCM": -118.8}, "energy_without_thermal_terms_by_ωB97M-V_kJ_per_mol": -107.4}, "starts_in_the_search": 8322, "series": ["Si(OH)₃ bound to an organic group, in which what changes is the group that leaves", "Si(OH)₃–CH₂NH₂ with each etchant"], "structures_ang": {"the separate cluster": ["N -0.840 1.731 0.264", "C -0.399 0.488 0.921", "Si 0.511 -0.626 -0.256", "O -0.550 -0.947 -1.476", "O 1.914 0.025 -0.823", "O 1.071 -2.001 0.455", "H -1.532 1.530 -0.459", "H -1.305 2.343 0.937", "H -1.221 -0.082 1.403", "H 0.308 0.742 1.729", "H -0.250 -1.458 -2.244", "H 1.867 0.894 -1.250", "H 0.427 -2.638 0.799"], "the reactants' complex": ["N -0.290 0.521 1.678", "C 1.162 0.206 1.506", "Si 1.801 0.329 -0.259", "O 3.368 -0.124 -0.132", "O 1.723 1.860 -0.828", "O 0.926 -0.615 -1.276", "O -0.890 2.478 -0.365", "O -1.680 0.250 -1.754", "O -2.004 -1.375 0.436", "O 0.058 -2.975 -0.413", "H -0.529 0.623 2.672", "H -0.911 -0.228 1.292", "H 1.332 -0.806 1.903", "H 1.733 0.904 2.136", "H 3.943 -0.130 -0.912", "H -0.564 1.400 1.198", "H 0.696 -1.544 -0.981", "H 0.827 2.277 -0.787", "H -1.366 1.848 -0.956", "H -1.360 3.324 -0.419", "H -2.033 0.163 -2.652", "H -0.746 -0.058 -1.794", "H -2.890 -1.576 0.775", "H -2.131 -0.849 -0.389", "H 0.568 -3.338 0.326", "H -0.743 -2.568 -0.005"], "saddle 1": ["N -0.337 -0.476 2.259", "C 0.172 -1.107 1.004", "Si 1.544 -0.121 0.159", "O 2.969 -0.884 -0.206", "O 1.066 1.034 -0.952", "O 1.967 0.822 1.492", "O -1.869 1.699 1.429", "O -1.641 -1.261 -2.331", "O 0.921 -1.523 -1.505", "O -1.656 1.292 -1.300", "H 0.431 -0.183 2.875", "H -0.917 0.375 2.038", "H -0.693 -1.254 0.348", "H 0.564 -2.102 1.259", "H -1.775 -1.267 -3.291", "H 1.294 1.939 -0.686", "H 2.706 1.443 1.419", "H 3.711 -0.649 0.372", "H -2.792 1.652 1.721", "H -0.669 1.271 -1.278", "H 1.524 -1.456 -2.261", "H -1.798 -0.327 -2.052", "H 0.003 -1.425 -1.875", "H -0.933 -1.125 2.787", "H -1.900 1.596 0.448", "H -1.891 2.038 -1.873"], "intermediate 1": ["N -0.413 -0.526 2.173", "C 0.126 -1.150 0.928", "Si 1.526 -0.167 0.112", "O 3.006 -0.875 -0.185", "O 1.101 1.113 -0.891", "O 1.914 0.710 1.526", "O -1.968 1.638 1.330", "O -1.392 -1.089 -2.552", "O 1.024 -1.348 -1.508", "O -1.582 1.387 -1.399", "H 0.346 -0.206 2.786", "H -1.008 0.310 1.940", "H -0.723 -1.298 0.249", "H 0.511 -2.147 1.189", "H -1.644 -0.206 -2.188", "H 1.280 1.978 -0.489", "H 2.667 1.318 1.502", "H 3.692 -0.638 0.456", "H -2.905 1.559 1.563", "H -0.598 1.368 -1.313", "H 1.668 -1.312 -2.233", "H -2.018 -1.719 -2.163", "H 0.112 -1.257 -1.923", "H -0.998 -1.182 2.703", "H -1.939 1.588 0.345", "H -1.785 2.154 -1.957"], "saddle 2": ["N 2.526 0.628 -2.465", "C 1.062 0.915 -2.220", "Si 0.515 -0.650 -0.004", "O 0.695 0.906 0.514", "O 0.225 -1.396 1.473", "O -0.880 -0.999 -0.824", "O -1.868 -0.366 2.688", "O -3.267 -0.778 0.591", "O -1.039 2.008 2.311", "O 1.825 -1.424 -0.636", "H 2.836 0.664 -3.445", "H 2.747 -0.308 -2.094", "H 0.913 1.974 -2.495", "H 0.518 0.322 -2.975", "H 0.832 1.305 -0.416", "H 0.184 -2.365 1.488", "H -0.935 -0.614 -1.713", "H -0.341 1.733 1.663", "H -1.035 -0.837 2.362", "H 3.120 1.284 -1.946", "H -2.498 -0.920 -0.010", "H -3.767 -1.610 0.580", "H -0.566 2.407 3.058", "H -1.610 0.637 2.639", "H 2.349 -1.987 -0.044", "H -2.541 -0.531 1.922"], "the products' complex": ["N -0.118 2.023 -0.552", "C -0.066 3.476 -0.260", "Si -0.180 -2.142 -1.277", "O 1.128 -1.259 -1.678", "O -0.326 -3.196 -2.518", "O -1.562 -1.299 -1.128", "O -1.769 0.332 1.023", "O 0.357 -0.933 2.186", "O 0.052 -2.889 0.183", "O 1.976 0.336 0.361", "H -0.866 1.543 -0.009", "H 0.768 1.540 -0.291", "H -1.024 3.933 -0.538", "H 0.747 3.930 -0.839", "H 1.523 -0.683 -0.976", "H -1.108 -0.066 1.639", "H -1.706 -0.720 -0.337", "H -1.106 -3.768 -2.552", "H 0.116 3.612 0.813", "H 2.911 0.477 0.576", "H 0.259 -1.763 1.669", "H 0.508 -1.201 3.105", "H 0.812 -3.486 0.267", "H -2.595 0.429 1.521", "H -0.290 1.841 -1.547", "H 1.558 -0.069 1.158"], "saddle 3": ["N 0.837 1.648 -0.180", "C 0.244 1.057 -1.420", "Si 0.139 -0.855 -1.471", "O -0.968 -1.561 -0.377", "O -1.034 -0.815 -2.792", "O 1.169 -1.766 -2.453", "O 1.415 -1.004 -0.183", "O -1.184 -0.722 2.115", "O 1.196 -1.041 2.316", "O -1.295 1.954 1.754", "H 0.124 1.744 0.572", "H 1.234 2.581 -0.339", "H 0.876 1.367 -2.266", "H -0.739 1.525 -1.566", "H -1.834 -1.716 -0.782", "H -1.809 -0.257 -2.638", "H 0.806 -1.907 -3.339", "H 1.581 1.026 0.169", "H 1.359 -1.076 1.281", "H 2.228 -1.410 -0.511", "H -1.313 0.261 2.053", "H -1.222 -1.049 1.165", "H 1.410 -1.917 2.676", "H 0.020 -0.889 2.332", "H -1.131 2.514 2.530", "H -2.107 2.306 1.354"], "intermediate 2": ["N 2.063 -0.149 -2.354", "C 0.742 0.429 -1.936", "Si -0.158 -0.726 -0.642", "O -1.519 0.343 -0.562", "O -0.934 -1.739 0.600", "O 1.140 -0.473 0.444", "O -1.437 -0.675 2.993", "O 0.981 1.991 1.661", "O -1.545 1.529 1.745", "O -0.124 -1.989 -1.771", "H 2.558 0.423 -3.050", "H 1.938 -1.087 -2.756", "H 0.954 1.427 -1.525", "H 0.155 0.559 -2.857", "H -1.538 1.035 -1.241", "H -1.792 -2.095 0.328", "H 1.114 -1.032 1.236", "H -1.646 1.118 0.814", "H -1.257 -1.170 2.138", "H 2.689 -0.254 -1.544", "H 1.253 2.714 1.074", "H 1.186 1.155 1.169", "H -0.566 1.842 1.766", "H -1.577 0.701 2.370", "H -0.411 -2.851 -1.436", "H -2.271 -1.029 3.338"], "saddle 4": ["N 1.685 0.785 -2.102", "C 0.337 0.273 -2.553", "Si -0.614 -1.135 -0.418", "O -1.382 0.339 -0.413", "O -1.330 -1.795 0.944", "O -0.984 -2.273 -1.542", "O -1.641 -0.235 3.193", "O 1.606 1.366 1.424", "O -0.917 1.730 1.733", "O 1.000 -1.011 -0.022", "H 2.381 0.933 -2.845", "H 2.085 0.127 -1.420", "H -0.089 1.071 -3.186", "H 0.556 -0.568 -3.232", "H -0.938 0.690 -1.257", "H -1.234 -2.747 1.093", "H -0.648 -2.101 -2.434", "H -1.183 1.298 0.849", "H -1.604 -0.892 2.454", "H 1.592 1.678 -1.605", "H 2.110 1.172 2.230", "H 1.538 0.511 0.943", "H 0.109 1.677 1.715", "H -1.230 1.034 2.430", "H 1.361 -1.713 0.544", "H -2.567 -0.213 3.480"]}, "run_times": ["search by a learned potential (OrbMol-v2) plus a model of solvation (26 atoms): 670 s on 32 vCPUs (AMD EPYC).", "convergence of saddles, with the descents to their ends, by B3LYP-D4 in C-PCM water, in PySCF, 5 runs (26 atoms): 419 to 560 s each on 8 vCPUs (AMD EPYC, Intel Xeon).", "relaxation of the lowest candidates by B3LYP-D4 in C-PCM water, in PySCF, 4 runs (26 atoms): 331 to 416 s each on 8 vCPUs (AMD EPYC).", "vibrations by B3LYP-D4 in C-PCM water, in PySCF, 8 runs (26 atoms): 469 to 725 s each on 16 vCPUs (AMD EPYC, Intel Xeon).", "def2-TZVPD single points in PySCF, in four functionals in SMD water, and in ωB97M-V also in C-PCM and a vacuum, 14 runs (3 to 26 atoms): 18 to 850 s each on 4 vCPUs (AMD EPYC, Intel Xeon).", "search by a learned potential (OrbMol-v2) plus a model of solvation, 2 runs (13 atoms): 78 to 310 s each on 16 vCPUs (AMD EPYC).", "relaxation of the lowest candidates by B3LYP-D4 in C-PCM water, in PySCF, 5 runs (3 to 13 atoms): 12 to 154 s each on 4 vCPUs (AMD EPYC).", "vibrations by B3LYP-D4 in C-PCM water, in PySCF, 5 runs (3 to 13 atoms): 7 to 248 s each on 4 vCPUs (AMD EPYC, Intel Xeon).", "search by a learned potential (OrbMol-v2) plus a model of solvation, 3 runs (3 to 9 atoms): 10 to 208 s each on 4 vCPUs (AMD EPYC)."]}